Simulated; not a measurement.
{"formula": "MgSiO3", "space_group": "R-3", "property": "the elastic constants, and the bulk, shear and Young's moduli, in HSE06", "method": {"name": "small strains in HSE06, starting from the crystal as relaxed in HSE06", "program": "dft", "run_in": "HSE06", "as_run": ["The DFT code strained the relaxed crystal in HSE06. Its stresses are corrected for a coarse k-mesh by runs of r²SCAN."], "in_general": "The crystal is relaxed in HSE06, with D3 dispersion if its ground state is in HSE06+D3 or has layers, chains or molecules, and strained slightly along each independent direction, in its magnetic order. Each cell's atoms are relaxed on a coarse k-mesh, and r²SCAN's change of stress on a fine one corrects for that, except in magnetic, correlated or nearly gapless insulators. The moduli are Hill's means at 0 K. The DFT code relaxes the crystal and each strained cell's atoms, and gives the stresses. Our own scripts combine them and fit the constants."}, "notes": ["The DFT code strained the relaxed crystal in HSE06. Its stresses are corrected for a coarse k-mesh by runs of r²SCAN."], "values": {"bulk_modulus_in_HSE06_in_GPa": 213, "shear_modulus_in_HSE06_in_GPa": 133, "Young's_modulus_in_HSE06_in_GPa": 330}, "structure": {"cell": {"a": 4.724, "c": 13.562}, "sites": [["Mg", "6c", 0, 0, 0.1399], ["Si", "6c", 0, 0, 0.3418], ["O", "18f", 0.0113, 0.3811, 0.9266]], "relaxed_in": "HSE06", "starting_structure": "a calculated one from the Materials Project"}, "notes_on_the_results": {"notes": ["Elastic constants in GPa (atoms relaxed under strains of about 1%, x along a and y in the plane of a and b): C₁₁ = 468, C₁₂ = 156, C₁₃ = 80.5, C₃₃ = 375, C₄₄ = 106, C₁₄ = 18.3, C₁₅ = 26.4.", "A polycrystal, by Hill's mean: bulk modulus 213 GPa, shear modulus 133 GPa, Young's modulus 330 GPa, Poisson's ratio 0.24.", "Held at the hybrid's lattice and not its own, and with its atoms relaxed, r²SCAN gives a bulk modulus of 215 GPa and a shear modulus of 135 GPa."]}, "run_times": {"this_calculation": ["r²SCAN relaxation in a fixed cell for the elastic constants (10 atoms, 6×6×6 k-mesh, 6 steps): 25 s on 4 vCPUs (Intel Xeon).", "r²SCAN relaxation in a fixed cell for the elastic constants, 4 runs (10 atoms, 6×6×6 k-mesh): from 10 s to 18 s (both of those: 5 steps) on 16 vCPUs, summing to 53 s.", "HSE06 relaxation in a fixed cell for the elastic constants, 4 runs (10 atoms, 50 k-points, 3 steps): 36 to 84 s each on 16 vCPUs, summing to 3.8 min.", "r²SCAN single point for the elastic constants, 8 runs (10 atoms): from 6 s (50 k-points) to 14 s (6×6×6 k-mesh) on 4 vCPUs (Intel Xeon), summing to 78 s.", "Together these used 82 vCPU-minutes."]}}